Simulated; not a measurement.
{"formula": "C8H6N6NiZn", "space_group": "C2/c", "property": "infrared spectrum", "method": {"name": "r²SCAN+rVV10, from the harmonic vibrations at Γ and the Born charges, with the response to a field in r²SCAN", "program": "dft", "known_error": "In our tests of r²SCAN on 200 measured infrared and Raman lines of 41 crystals, half of the frequencies were within 1.6% and nine in ten within 7%, soft ones worst, but no intensity was compared with a measurement."}, "notes": ["By symmetry, the optical modes are 31Ag + 32Bg, seen in Raman spectra alone; and 33Au + 33Bu, seen in infrared spectra alone.", "Only a few kinds of bond are examined in naming a mode's motion, so it may also stretch others.", "The lines are at their harmonic, transverse frequencies. Stability away from Γ wasn't calculated. Intensities are areas, averaged over directions and for a mole of the formula as it's written. A relative one has the largest as 100, and is null where symmetry forbids the line. Brackets give the direction of the field that is absorbed. Only the main shares of the kinetic energy are given.", "Harmonic stretches of bonds to H lie several per cent above the real ones.", "The remaining notes are on the crystal's structure and ground state.", "The gap in r²SCAN+rVV10 is typically 20 to 30% too narrow, by our tests."], "caution": "Some of these results are doubtful; see the notes after them.", "values": {"infrared_active_lines": 66, "strongest_line_cm-1": 2217, "its_intensity_km_per_mol": 834, "total_intensity_km_per_mol": 2795, "highest_polar_longitudinal_frequency_cm-1": 3119, "lines": [{"frequency_cm-1": 8, "symmetry": "Au (∥ b)", "relative_intensity": 2, "raman_active": false, "kinetic_energy": "C 51%, N 29%, H 18%", "motion": "shifts C₂H₃N groups"}, {"frequency_cm-1": 30, "symmetry": "Bu (⊥ b)", "relative_intensity": 2, "raman_active": false, "kinetic_energy": "N 40%, C 40%"}, {"frequency_cm-1": 38, "symmetry": "Bu (⊥ b)", "relative_intensity": 0, "raman_active": false, "kinetic_energy": "C 40%, Ni 35%"}, {"frequency_cm-1": 39, "symmetry": "Bg", "relative_intensity": null, "raman_active": true, "kinetic_energy": "C 53%, N 26%, H 20%", "motion": "shifts C₂H₃N groups"}, {"frequency_cm-1": 43, "symmetry": "Ag", "relative_intensity": null, "raman_active": true, "kinetic_energy": "N 49%, C 41%"}, {"frequency_cm-1": 44, "symmetry": "Au (∥ b)", "relative_intensity": 0, "raman_active": false, "kinetic_energy": "C 35%, Ni 29%, N 24%"}, {"frequency_cm-1": 57, "symmetry": "Au (∥ b)", "relative_intensity": 0, "raman_active": false, "kinetic_energy": "C 47%"}, {"frequency_cm-1": 59, "symmetry": "Ag", "relative_intensity": null, "raman_active": true, "kinetic_energy": "N 40%, C 33%, H 26%"}, {"frequency_cm-1": 61, "symmetry": "Bg", "relative_intensity": null, "raman_active": true, "kinetic_energy": "N 75%, C 23%"}, {"frequency_cm-1": 63, "symmetry": "Bg", "relative_intensity": null, "raman_active": true, "kinetic_energy": "N 56%, C 28%", "motion": "shifts CN groups"}, {"frequency_cm-1": 64, "symmetry": "Bu (⊥ b)", "relative_intensity": 0, "raman_active": false, "kinetic_energy": "C 47%, N 18%", "motion": "shifts C₂H₃N groups"}, {"frequency_cm-1": 74, "symmetry": "Ag", "relative_intensity": null, "raman_active": true, "kinetic_energy": "C 55%, H 29%", "motion": "shifts C₂H₃N groups"}, {"frequency_cm-1": 76, "symmetry": "Au (∥ b)", "relative_intensity": 7, "raman_active": false, "kinetic_energy": "N 51%, C 21%"}, {"frequency_cm-1": 76, "symmetry": "Bu (⊥ b)", "relative_intensity": 0, "raman_active": false, "kinetic_energy": "N 46%, H 25%, C 21%"}, {"frequency_cm-1": 77, "symmetry": "Bu (⊥ b)", "relative_intensity": 8, "raman_active": false, "kinetic_energy": "N 54%, C 17%"}, {"frequency_cm-1": 78, "symmetry": "Bg", "relative_intensity": null, "raman_active": true, "kinetic_energy": "H 51%, C 43%", "motion": "turns C₂H₃N groups"}, {"frequency_cm-1": 81, "symmetry": "Au (∥ b)", "relative_intensity": 0, "raman_active": false, "kinetic_energy": "H 34%, N 30%, C 21%", "motion": "turns C₂H₃N groups"}, {"frequency_cm-1": 89, "symmetry": "Ag", "relative_intensity": null, "raman_active": true, "kinetic_energy": "C 43%, N 30%, H 22%"}, {"frequency_cm-1": 90, "symmetry": "Bu (⊥ b)", "relative_intensity": 0, "raman_active": false, "kinetic_energy": "C 34%, H 27%, N 27%"}, {"frequency_cm-1": 93, "symmetry": "Bg", "relative_intensity": null, "raman_active": true, "kinetic_energy": "C 50%, N 32%, H 17%"}, {"frequency_cm-1": 95, "symmetry": "Au (∥ b)", "relative_intensity": 2, "raman_active": false, "kinetic_energy": "N 37%, C 34%, H 21%", "motion": "turns C₂H₃N groups"}, {"frequency_cm-1": 97, "symmetry": "Ag", "relative_intensity": null, "raman_active": true, "kinetic_energy": "C 33%, N 33%, H 29%"}, {"frequency_cm-1": 98, "symmetry": "Bg", "relative_intensity": null, "raman_active": true, "kinetic_energy": "H 53%, C 31%, N 15%", "motion": "turns C₂H₃N groups"}, {"frequency_cm-1": 104, "symmetry": "Ag", "relative_intensity": null, "raman_active": true, "kinetic_energy": "N 42%, C 30%, H 26%", "motion": "turns C₂H₃N groups"}, {"frequency_cm-1": 108, "symmetry": "Ag", "relative_intensity": null, "raman_active": true, "kinetic_energy": "N 65%, C 18%"}, {"frequency_cm-1": 109, "symmetry": "Bu (⊥ b)", "relative_intensity": 0, "raman_active": false, "kinetic_energy": "H 46%, C 31%", "motion": "turns C₂H₃N groups"}, {"frequency_cm-1": 109, "symmetry": "Bg", "relative_intensity": null, "raman_active": true, "kinetic_energy": "N 69%, C 26%", "motion": "shifts C₂H₃N groups"}, {"frequency_cm-1": 114, "symmetry": "Au (∥ b)", "relative_intensity": 3, "raman_active": false, "kinetic_energy": "H 52%, C 33%", "motion": "turns C₂H₃N groups"}, {"frequency_cm-1": 116, "symmetry": "Ag", "relative_intensity": null, "raman_active": true, "kinetic_energy": "Zn 32%, C 31%, N 25%"}, {"frequency_cm-1": 121, "symmetry": "Bg", "relative_intensity": null, "raman_active": true, "kinetic_energy": "N 54%, C 39%"}, {"frequency_cm-1": 129, "symmetry": "Bu (⊥ b)", "relative_intensity": 0, "raman_active": false, "kinetic_energy": "N 73%, C 22%", "motion": "shifts CN groups"}, {"frequency_cm-1": 133, "symmetry": "Au (∥ b)", "relative_intensity": 0, "raman_active": false, "kinetic_energy": "N 65%, C 24%", "motion": "shifts CN groups"}, {"frequency_cm-1": 134, "symmetry": "Bu (⊥ b)", "relative_intensity": 0, "raman_active": false, "kinetic_energy": "N 71%", "motion": "shifts CN groups"}, {"frequency_cm-1": 143, "symmetry": "Au (∥ b)", "relative_intensity": 0, "raman_active": false, "kinetic_energy": "N 54%, Ni 22%, C 18%", "motion": "shifts CN groups"}, {"frequency_cm-1": 146, "symmetry": "Bg", "relative_intensity": null, "raman_active": true, "kinetic_energy": "Zn 57%, N 31%"}, {"frequency_cm-1": 171, "symmetry": "Ag", "relative_intensity": null, "raman_active": true, "kinetic_energy": "N 55%, C 33%", "motion": "shifts CN groups"}, {"frequency_cm-1": 183, "symmetry": "Bg", "relative_intensity": null, "raman_active": true, "kinetic_energy": "N 38%, C 31%, Zn 30%", "motion": "shifts CN groups"}, {"frequency_cm-1": 190, "symmetry": "Ag", "relative_intensity": null, "raman_active": true, "kinetic_energy": "N 50%, C 34%, Zn 16%", "motion": "shifts CN groups"}, {"frequency_cm-1": 198, "symmetry": "Au (∥ b)", "relative_intensity": 2, "raman_active": false, "kinetic_energy": "N 77%, C 17%", "motion": "shifts CN groups"}, {"frequency_cm-1": 202, "symmetry": "Bu (⊥ b)", "relative_intensity": 10, "raman_active": false, "kinetic_energy": "N 51%, Zn 36%"}, {"frequency_cm-1": 209, "symmetry": "Au (∥ b)", "relative_intensity": 0, "raman_active": false, "kinetic_energy": "N 80%", "motion": "shifts CN groups"}, {"frequency_cm-1": 215, "symmetry": "Bu (⊥ b)", "relative_intensity": 11, "raman_active": false, "kinetic_energy": "N 49%, Zn 35%"}, {"frequency_cm-1": 217, "symmetry": "Bg", "relative_intensity": null, "raman_active": true, "kinetic_energy": "Zn 58%, N 32%"}, {"frequency_cm-1": 219, "symmetry": "Ag", "relative_intensity": null, "raman_active": true, "kinetic_energy": "N 76%", "motion": "shifts CN groups"}, {"frequency_cm-1": 231, "symmetry": "Au (∥ b)", "relative_intensity": 4, "raman_active": false, "kinetic_energy": "Ni 43%, Zn 32%"}, {"frequency_cm-1": 237, "symmetry": "Bg", "relative_intensity": null, "raman_active": true, "kinetic_energy": "N 58%, Zn 22%, C 20%", "motion": "shifts CN groups"}, {"frequency_cm-1": 248, "symmetry": "Bu (⊥ b)", "relative_intensity": 0, "raman_active": false, "kinetic_energy": "Ni 39%, N 38%"}, {"frequency_cm-1": 268, "symmetry": "Au (∥ b)", "relative_intensity": 3, "raman_active": false, "kinetic_energy": "N 53%, Ni 31%"}, {"frequency_cm-1": 313, "symmetry": "Bu (⊥ b)", "relative_intensity": 2, "raman_active": false, "kinetic_energy": "Ni 32%, N 32%, Zn 23%"}, {"frequency_cm-1": 338, "symmetry": "Bg", "relative_intensity": null, "raman_active": true, "kinetic_energy": "C 72%, N 27%", "motion": "turns CN groups"}, {"frequency_cm-1": 347, "symmetry": "Ag", "relative_intensity": null, "raman_active": true, "kinetic_energy": "C 67%, N 33%", "motion": "turns CN groups"}, {"frequency_cm-1": 349, "symmetry": "Ag", "relative_intensity": null, "raman_active": true, "kinetic_energy": "C 66%, N 33%", "motion": "turns CN groups"}, {"frequency_cm-1": 354, "symmetry": "Bg", "relative_intensity": null, "raman_active": true, "kinetic_energy": "C 69%, N 31%", "motion": "turns CN groups"}, {"frequency_cm-1": 361, "symmetry": "Bg", "relative_intensity": null, "raman_active": true, "kinetic_energy": "C 59%, N 41%", "motion": "turns CN groups"}, {"frequency_cm-1": 363, "symmetry": "Ag", "relative_intensity": null, "raman_active": true, "kinetic_energy": "C 61%, N 39%", "motion": "turns CN groups"}, {"frequency_cm-1": 395, "symmetry": "Au (∥ b)", "relative_intensity": 0, "raman_active": false, "kinetic_energy": "C 59%, H 22%, N 19%", "motion": "bends C₂H₃N groups"}, {"frequency_cm-1": 395, "symmetry": "Bu (⊥ b)", "relative_intensity": 0, "raman_active": false, "kinetic_energy": "C 59%, H 22%, N 19%", "motion": "bends C₂H₃N groups"}, {"frequency_cm-1": 396, "symmetry": "Bu (⊥ b)", "relative_intensity": 0, "raman_active": false, "kinetic_energy": "C 60%, H 22%, N 18%", "motion": "bends C₂H₃N groups"}, {"frequency_cm-1": 396, "symmetry": "Bg", "relative_intensity": null, "raman_active": true, "kinetic_energy": "C 61%, H 22%, N 17%", "motion": "bends C₂H₃N groups"}, {"frequency_cm-1": 396, "symmetry": "Au (∥ b)", "relative_intensity": 0, "raman_active": false, "kinetic_energy": "C 60%, H 22%, N 18%", "motion": "bends C₂H₃N groups"}, {"frequency_cm-1": 396, "symmetry": "Ag", "relative_intensity": null, "raman_active": true, "kinetic_energy": "C 61%, H 23%, N 17%", "motion": "bends C₂H₃N groups"}, {"frequency_cm-1": 399, "symmetry": "Bg", "relative_intensity": null, "raman_active": true, "kinetic_energy": "C 58%, H 22%, N 20%", "motion": "bends C₂H₃N groups"}, {"frequency_cm-1": 400, "symmetry": "Ag", "relative_intensity": null, "raman_active": true, "kinetic_energy": "C 58%, H 22%, N 20%", "motion": "bends C₂H₃N groups"}, {"frequency_cm-1": 429, "symmetry": "Bu (⊥ b)", "relative_intensity": 0, "raman_active": false, "kinetic_energy": "C 83%, N 17%", "motion": "turns CN groups"}, {"frequency_cm-1": 432, "symmetry": "Au (∥ b)", "relative_intensity": 0, "raman_active": false, "kinetic_energy": "C 80%, N 20%", "motion": "turns CN groups"}, {"frequency_cm-1": 472, "symmetry": "Bu (⊥ b)", "relative_intensity": 7, "raman_active": false, "kinetic_energy": "C 72%, N 18%", "motion": "turns CN groups"}, {"frequency_cm-1": 476, "symmetry": "Au (∥ b)", "relative_intensity": 0, "raman_active": false, "kinetic_energy": "C 73%", "motion": "turns CN groups"}, {"frequency_cm-1": 478, "symmetry": "Bu (⊥ b)", "relative_intensity": 8, "raman_active": false, "kinetic_energy": "C 75%, N 19%", "motion": "turns CN groups"}, {"frequency_cm-1": 481, "symmetry": "Au (∥ b)", "relative_intensity": 4, "raman_active": false, "kinetic_energy": "C 73%, N 25%", "motion": "turns CN groups"}, {"frequency_cm-1": 489, "symmetry": "Au (∥ b)", "relative_intensity": 0, "raman_active": false, "kinetic_energy": "C 73%, N 26%", "motion": "turns CN groups"}, {"frequency_cm-1": 491, "symmetry": "Bu (⊥ b)", "relative_intensity": 12, "raman_active": false, "kinetic_energy": "C 70%, N 22%", "motion": "turns CN groups"}, {"frequency_cm-1": 518, "symmetry": "Bg", "relative_intensity": null, "raman_active": true, "kinetic_energy": "C 88%", "motion": "turns CN groups"}, {"frequency_cm-1": 518, "symmetry": "Ag", "relative_intensity": null, "raman_active": true, "kinetic_energy": "C 88%", "motion": "turns CN groups"}, {"frequency_cm-1": 549, "symmetry": "Bg", "relative_intensity": null, "raman_active": true, "kinetic_energy": "N 53%, C 43%", "motion": "shifts CN groups"}, {"frequency_cm-1": 549, "symmetry": "Ag", "relative_intensity": null, "raman_active": true, "kinetic_energy": "N 54%, C 43%", "motion": "shifts CN groups"}, {"frequency_cm-1": 566, "symmetry": "Ag", "relative_intensity": null, "raman_active": true, "kinetic_energy": "N 56%, C 44%", "motion": "shifts CN groups"}, {"frequency_cm-1": 580, "symmetry": "Bg", "relative_intensity": null, "raman_active": true, "kinetic_energy": "N 52%, C 39%", "motion": "shifts CN groups"}, {"frequency_cm-1": 598, "symmetry": "Au (∥ b)", "relative_intensity": 0, "raman_active": false, "kinetic_energy": "Ni 37%, C 36%, N 26%", "motion": "stretches Ni–C"}, {"frequency_cm-1": 600, "symmetry": "Bu (⊥ b)", "relative_intensity": 0, "raman_active": false, "kinetic_energy": "C 36%, Ni 36%, N 26%", "motion": "stretches Ni–C"}, {"frequency_cm-1": 606, "symmetry": "Au (∥ b)", "relative_intensity": 0, "raman_active": false, "kinetic_energy": "C 37%, Ni 34%, N 30%", "motion": "stretches Ni–C"}, {"frequency_cm-1": 611, "symmetry": "Bu (⊥ b)", "relative_intensity": 0, "raman_active": false, "kinetic_energy": "C 34%, N 31%, Ni 31%", "motion": "stretches Ni–C and Zn–N"}, {"frequency_cm-1": 936, "symmetry": "Ag", "relative_intensity": null, "raman_active": true, "kinetic_energy": "C 57%, N 28%, H 15%", "motion": "stretches C–C"}, {"frequency_cm-1": 936, "symmetry": "Bu (⊥ b)", "relative_intensity": 0, "raman_active": false, "kinetic_energy": "C 57%, N 28%, H 15%", "motion": "stretches C–C"}, {"frequency_cm-1": 936, "symmetry": "Au (∥ b)", "relative_intensity": 0, "raman_active": false, "kinetic_energy": "C 57%, N 28%, H 15%", "motion": "stretches C–C"}, {"frequency_cm-1": 936, "symmetry": "Bg", "relative_intensity": null, "raman_active": true, "kinetic_energy": "C 57%, N 28%, H 15%", "motion": "stretches C–C"}, {"frequency_cm-1": 1039, "symmetry": "Bg", "relative_intensity": null, "raman_active": true, "kinetic_energy": "H 65%, C 35%", "motion": "bends C₂H₃N groups"}, {"frequency_cm-1": 1040, "symmetry": "Bu (⊥ b)", "relative_intensity": 2, "raman_active": false, "kinetic_energy": "H 65%, C 35%", "motion": "bends C₂H₃N groups"}, {"frequency_cm-1": 1040, "symmetry": "Ag", "relative_intensity": null, "raman_active": true, "kinetic_energy": "H 65%, C 35%", "motion": "bends C₂H₃N groups"}, {"frequency_cm-1": 1040, "symmetry": "Au (∥ b)", "relative_intensity": 0, "raman_active": false, "kinetic_energy": "H 65%, C 35%", "motion": "bends C₂H₃N groups"}, {"frequency_cm-1": 1044, "symmetry": "Bg", "relative_intensity": null, "raman_active": true, "kinetic_energy": "H 65%, C 34%", "motion": "bends C₂H₃N groups"}, {"frequency_cm-1": 1044, "symmetry": "Bu (⊥ b)", "relative_intensity": 0, "raman_active": false, "kinetic_energy": "H 65%, C 35%", "motion": "bends C₂H₃N groups"}, {"frequency_cm-1": 1046, "symmetry": "Au (∥ b)", "relative_intensity": 2, "raman_active": false, "kinetic_energy": "H 65%, C 34%", "motion": "bends C₂H₃N groups"}, {"frequency_cm-1": 1046, "symmetry": "Ag", "relative_intensity": null, "raman_active": true, "kinetic_energy": "H 65%, C 34%", "motion": "bends C₂H₃N groups"}, {"frequency_cm-1": 1382, "symmetry": "Ag", "relative_intensity": null, "raman_active": true, "kinetic_energy": "H 80%, C 20%", "motion": "bends C₂H₃N groups"}, {"frequency_cm-1": 1383, "symmetry": "Bg", "relative_intensity": null, "raman_active": true, "kinetic_energy": "H 80%, C 20%", "motion": "bends C₂H₃N groups"}, {"frequency_cm-1": 1384, "symmetry": "Au (∥ b)", "relative_intensity": 0, "raman_active": false, "kinetic_energy": "H 80%, C 20%", "motion": "bends C₂H₃N groups"}, {"frequency_cm-1": 1384, "symmetry": "Bu (⊥ b)", "relative_intensity": 6, "raman_active": false, "kinetic_energy": "H 80%, C 20%", "motion": "bends C₂H₃N groups"}, {"frequency_cm-1": 1434, "symmetry": "Au (∥ b)", "relative_intensity": 2, "raman_active": false, "kinetic_energy": "H 97%", "motion": "bends C₂H₃N groups"}, {"frequency_cm-1": 1435, "symmetry": "Ag", "relative_intensity": null, "raman_active": true, "kinetic_energy": "H 97%", "motion": "bends C₂H₃N groups"}, {"frequency_cm-1": 1436, "symmetry": "Bg", "relative_intensity": null, "raman_active": true, "kinetic_energy": "H 97%", "motion": "bends C₂H₃N groups"}, {"frequency_cm-1": 1436, "symmetry": "Bu (⊥ b)", "relative_intensity": 7, "raman_active": false, "kinetic_energy": "H 97%", "motion": "bends C₂H₃N groups"}, {"frequency_cm-1": 1437, "symmetry": "Ag", "relative_intensity": null, "raman_active": true, "kinetic_energy": "H 97%", "motion": "bends C₂H₃N groups"}, {"frequency_cm-1": 1438, "symmetry": "Bu (⊥ b)", "relative_intensity": 2, "raman_active": false, "kinetic_energy": "H 97%", "motion": "bends C₂H₃N groups"}, {"frequency_cm-1": 1439, "symmetry": "Au (∥ b)", "relative_intensity": 2, "raman_active": false, "kinetic_energy": "H 97%", "motion": "bends C₂H₃N groups"}, {"frequency_cm-1": 1440, "symmetry": "Bg", "relative_intensity": null, "raman_active": true, "kinetic_energy": "H 97%", "motion": "bends C₂H₃N groups"}, {"frequency_cm-1": 2215, "symmetry": "Au (∥ b)", "relative_intensity": 19, "raman_active": false, "kinetic_energy": "C 54%, N 46%", "motion": "stretches C–N"}, {"frequency_cm-1": 2217, "symmetry": "Bu (⊥ b)", "relative_intensity": 100, "raman_active": false, "kinetic_energy": "C 54%, N 46%", "motion": "stretches C–N"}, {"frequency_cm-1": 2220, "symmetry": "Bu (⊥ b)", "relative_intensity": 68, "raman_active": false, "kinetic_energy": "C 54%, N 46%", "motion": "stretches C–N"}, {"frequency_cm-1": 2230, "symmetry": "Au (∥ b)", "relative_intensity": 13, "raman_active": false, "kinetic_energy": "C 54%, N 46%", "motion": "stretches C–N"}, {"frequency_cm-1": 2230, "symmetry": "Ag", "relative_intensity": null, "raman_active": true, "kinetic_energy": "C 56%, N 44%", "motion": "stretches C–N"}, {"frequency_cm-1": 2233, "symmetry": "Bg", "relative_intensity": null, "raman_active": true, "kinetic_energy": "C 55%, N 45%", "motion": "stretches C–N"}, {"frequency_cm-1": 2262, "symmetry": "Bg", "relative_intensity": null, "raman_active": true, "kinetic_energy": "C 56%, N 44%", "motion": "stretches C–N"}, {"frequency_cm-1": 2264, "symmetry": "Ag", "relative_intensity": null, "raman_active": true, "kinetic_energy": "C 55%, N 45%", "motion": "stretches C–N"}, {"frequency_cm-1": 2297, "symmetry": "Bg", "relative_intensity": null, "raman_active": true, "kinetic_energy": "C 62%, N 38%", "motion": "stretches C–N"}, {"frequency_cm-1": 2297, "symmetry": "Ag", "relative_intensity": null, "raman_active": true, "kinetic_energy": "C 62%, N 38%", "motion": "stretches C–N"}, {"frequency_cm-1": 2299, "symmetry": "Bu (⊥ b)", "relative_intensity": 11, "raman_active": false, "kinetic_energy": "C 62%, N 38%", "motion": "stretches C–N"}, {"frequency_cm-1": 2300, "symmetry": "Au (∥ b)", "relative_intensity": 3, "raman_active": false, "kinetic_energy": "C 62%, N 38%", "motion": "stretches C–N"}, {"frequency_cm-1": 3031, "symmetry": "Au (∥ b)", "relative_intensity": 0, "raman_active": false, "kinetic_energy": "H 97%", "motion": "stretches C–H symmetrically"}, {"frequency_cm-1": 3032, "symmetry": "Ag", "relative_intensity": null, "raman_active": true, "kinetic_energy": "H 97%", "motion": "stretches C–H symmetrically"}, {"frequency_cm-1": 3032, "symmetry": "Bu (⊥ b)", "relative_intensity": 0, "raman_active": false, "kinetic_energy": "H 97%", "motion": "stretches C–H symmetrically"}, {"frequency_cm-1": 3032, "symmetry": "Bg", "relative_intensity": null, "raman_active": true, "kinetic_energy": "H 97%", "motion": "stretches C–H symmetrically"}, {"frequency_cm-1": 3112, "symmetry": "Au (∥ b)", "relative_intensity": 0, "raman_active": false, "kinetic_energy": "H 91%", "motion": "stretches C–H antisymmetrically"}, {"frequency_cm-1": 3112, "symmetry": "Bu (⊥ b)", "relative_intensity": 1, "raman_active": false, "kinetic_energy": "H 91%", "motion": "stretches C–H antisymmetrically"}, {"frequency_cm-1": 3113, "symmetry": "Ag", "relative_intensity": null, "raman_active": true, "kinetic_energy": "H 91%", "motion": "stretches C–H antisymmetrically"}, {"frequency_cm-1": 3113, "symmetry": "Bg", "relative_intensity": null, "raman_active": true, "kinetic_energy": "H 91%", "motion": "stretches C–H antisymmetrically"}, {"frequency_cm-1": 3119, "symmetry": "Au (∥ b)", "relative_intensity": 0, "raman_active": false, "kinetic_energy": "H 91%", "motion": "stretches C–H antisymmetrically"}, {"frequency_cm-1": 3119, "symmetry": "Bu (⊥ b)", "relative_intensity": 0, "raman_active": false, "kinetic_energy": "H 91%", "motion": "stretches C–H antisymmetrically"}, {"frequency_cm-1": 3119, "symmetry": "Ag", "relative_intensity": null, "raman_active": true, "kinetic_energy": "H 91%", "motion": "stretches C–H antisymmetrically"}, {"frequency_cm-1": 3119, "symmetry": "Bg", "relative_intensity": null, "raman_active": true, "kinetic_energy": "H 91%", "motion": "stretches C–H antisymmetrically"}]}, "structure": {"cell": {"a": 12.521, "b": 7.524, "c": 12.266, "beta": 100.28}, "sites": [["Zn", "4e", 0, 0.143, 0.25], ["Ni", "4c", 0.25, 0.25, 0], ["C", "8f", 0.1248, 0.2916, 0.6108], ["C", "8f", 0.1319, 0.3609, 0.5026], ["C", "8f", 0.1544, 0.111, 0.9078], ["C", "8f", 0.159, 0.2453, 0.1006], ["N", "8f", 0.0946, 0.019, 0.8508], ["N", "8f", 0.0992, 0.2417, 0.1626], ["N", "8f", 0.138, 0.419, 0.4166], ["H", "8f", 0.0533, 0.3463, 0.6384], ["H", "8f", 0.1975, 0.3284, 0.6696], ["H", "8f", 0.1191, 0.147, 0.6073]], "relaxed_in": "r²SCAN+rVV10", "starting_structure": "a measured one from the Crystallography Open Database"}, "ground_state": {"method": "r²SCAN+rVV10", "program": "dft", "energy_above_hull_meV_per_atom": 272, "magnetic_order": "none"}, "notes_on_the_results": {"notes": ["The Born charges, as means over directions and each element's atoms, are 2.43 for Zn, −0.37 for Ni, 0.34 for C, −0.90 for N and 0.11 for H. A line's dipole needn't follow from the mean Born charges, since their principal values run from −1.12 to 1.01 for Ni, from −0.24 to 1.39 for C and from −2.05 to −0.50 for N.", "The polar mode at 8 cm⁻¹ is so soft that a small error in the forces would move it far.", "The lowest vibration at Γ, at 8 cm⁻¹, is too near zero to tell whether the crystal would distort.", "The remaining notes are on the crystal's structure and ground state.", "Its volume ends 7% smaller than in the measured structure from which it began."]}, "run_times": {"this_property": ["r²SCAN+rVV10 finite-difference Γ-point phonons with their ground state (44 atoms, 18 k-points): 8.5 min on 16 vCPUs (Intel Xeon).", "r²SCAN DFPT permittivity and Born charges with their ground state (44 atoms, 18 k-points, further k-points of its own for the field's response): 29 s on 16 vCPUs (Intel Xeon).", "Together these used 2.4 vCPU-hours."]}}